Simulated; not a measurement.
{"formula": "TiO2", "space_group": "I4_1/amd", "property": "point defect", "of": {"defect": "interstitial F"}, "method": {"name": "r²SCAN supercell at one k-point, searched from several starting structures in PBEsol, relaxed in VASP, given its energies by single points in our DFT code, corrected for its size, and set against HSE06's band edges, with VASP's changes of energy in a larger supercell of 144 atoms", "program": "VASP 6.6.1 for the supercells' structures, with our DFT code for their energies, our DFT code for the band edges and the permittivity, and pydefect 0.10.1 for the correction", "known_error": "This sort of defect wasn't checked systematically, but donors' levels deeper than 0.1 eV were 0.4 eV from measured ones on average, and anion vacancies' 0.6 eV; formation energies were 0.5 eV off for Schottky and Frenkel pairs, nearly all in halides, and a like calculation of neutral oxygen vacancies was 0.8 eV off; those tests had no larger supercell. All those tests but the oxygen vacancies' had VASP's energies for the supercells, and not our DFT code's. The cells weren't relaxed again in our DFT code, which would usually change the energies only slightly."}, "notes": ["Charges from +3 to −1 were calculated, in a supercell of 72 atoms whose images lie 9.6 Å apart. There, at one mean-value k-point, away from Γ, VASP relaxed 19 defect structures with PBEsol, and then, with r²SCAN, the best at each charge that the defect held. A relaxation stops, often at its first step in the second functional, once it is predicted to gain under 4 meV more in the first or 8 meV in the second, and that gain is counted. One that runs out of steps may have up to 50 meV left. The size correction (after Kumagai and Oba) uses a static permittivity of 27 to 57 by axis.", "The remaining notes are on the crystal's structure and ground state.", "The gap in r²SCAN is typically 20 to 30% too narrow, by our tests."], "values": {"host_band_gap_eV": 3.64, "stable_charges": [3, 2, 1, -1], "transition_levels": [{"charges": "+3/+2", "above_valence_band_eV": 0.33, "below_conduction_band_eV": 3.31}, {"charges": "+2/+1", "above_valence_band_eV": 0.78, "below_conduction_band_eV": 2.86}, {"charges": "+1/-1", "above_valence_band_eV": 2.25, "below_conduction_band_eV": 1.39}], "formation_energy_with_fermi_level_at_valence_band_top_eV": {"+3": -0.98, "+2": -0.65, "+1": 0.13, "0": 3.17, "-1": 4.62}, "formation_energy_with_fermi_level_in_mid_gap_eV": 1.94, "growth_for_these_energies": {"favours_the_defect": "most", "chemical_potentials_from_elements_at_0_K_eV": {"F": -2.69}, "in_equilibrium_with": ["O₂ gas at 1000 K and 1 bar", "solid TiOF₂ from our own calculations"]}, "unpaired_electrons": {"+3": 0, "+2": 1, "+1": 0, "-1": 0}}, "structure": {"origin_choice": 2, "cell": {"a": 3.778, "c": 9.583}, "sites": [["Ti", "4a", 0, 0.75, 0.125], ["O", "8e", 0, 0.25, 0.0823]], "relaxed_in": "r²SCAN", "starting_structure": "a measured one from the Crystallography Open Database"}, "ground_state": {"method": "r²SCAN", "program": "our DFT code", "energy_above_hull_meV_per_atom": 0, "magnetic_order": "none"}, "notes_on_the_results": {"notes": ["Aligned by the mean electrostatic potential, HSE06's valence-band top lies 0.63 eV below r²SCAN's, and its conduction-band bottom 0.49 eV above r²SCAN's, whose gap is 2.51 eV with the supercell's settings. Unless it is said below, a deep level stays put while those edges move, so its depth changes by that edge's shift.", "The formation energies and levels are from single points in our DFT code with r²SCAN, at the same k-point, on the structures that VASP relaxed: the perfect cell's and the defect's at charges of +3, +2, +1, 0 and −1. The elements' energies are our DFT code's too, as the chemical potentials are. The structures, the spins, the orbitals that decide which states count and the changes in the larger supercell are VASP's. So are r²SCAN's own gap and band edges above, and the energy by which the perfect crystal traps a carrier, which therefore compares only roughly with the energies here.", "With r²SCAN, VASP also relaxed the states that are stable or nearly so in a larger supercell, of 144 atoms whose images lie 12.2 Å apart, and corrected them likewise. That changed their energies by +0.18 eV at +3, +0.05 eV at +2, +0.01 eV at +1, −0.01 eV at 0 and +0.01 eV at −1. The results include those changes, while the structures and any other state's energy are the first cell's. Counting from the valence-band top, the first cell alone gave (+3/+2) at 0.46 eV; (+2/+1) at 0.82 eV; (+1/−1) at 2.24 eV. A still larger cell might move (+3/+2) by up to as much again, either way.", "The level (+1/−1) takes more than one electron at once (negative U), and there the charge 0 lies 0.79 eV higher.", "At a charge of −1, it has 2 Ti at 2.06 Å and 3 O at 2.19 to 2.34 Å, and one O atom has moved 0.8 Å away from it. At a charge of +1, it has 3 Ti at 2.05 to 2.15 Å and 2 O at 2.45 Å, and one O atom has moved 2.4 Å away from it. At a charge of +2, with one unpaired electron and 75% of the atoms' spin on four O, it has 3 Ti at 2.06 to 2.15 Å and 2 O at 2.45 Å, and one O atom has moved 2.3 Å away from it. At a charge of +3, it has 3 Ti at 2.06 to 2.16 Å and 3 O at 2.33 to 2.48 Å, and one O atom has moved 1.9 Å away from it.", "From its element at 0 K, whatever else that would form, it costs 2.69 eV less.", "F₂ and O₂ are taken as no richer than at 1000 K and 1 bar, and all else is at 0 K. With the Fermi level less than 0.33 eV above the valence-band top its energy is below zero, so it would form until it had pushed the Fermi level back.", "The level (+3/+2) lies inside r²SCAN's own valence band, and would leave the gap if it moved with that edge to HSE06's. By this method, the last hole at a charge of +3 is bound hardly more deeply, if at all, than one that traps itself in the perfect crystal, which gains 0.35 eV with its self-interaction avoided. So it may belong or pass to the host, and that charge may not be stable. Each charge's spin was chosen at a k-point that splits degenerate levels, and in PBEsol unless another came close there, so a higher one may be the true one. Only its likeliest places were calculated, so a lower one may have been missed. At a charge of +1 and +2 it has pushed one O so far that it may have taken that atom's site, and left that atom as the interstitial. The two may then cost less apart. Only the nearest neighbours are listed, so longer bonds may be left out. In such a compound of Ti, HSE06's gap may be too wide as well as too narrow, and the levels' depths err with it. The edges' error also passes into the formation energies of charged states, and of those with a shallow or localised carrier."]}, "run_times": {"this_property": ["Our DFT code, r²SCAN single point, 7 runs: from 3 s (6 atoms, 147 k-points) to 50 s (73 atoms, 1 k-point, spin-polarised) on 4 vCPUs, summing to 3.3 min.", "Our DFT code, HSE06 single point with band energies (6 atoms, 147 k-points, bands at 5 k-points): 23 s on 16 vCPUs (AMD EPYC).", "Our DFT code, r²SCAN single point with band energies (6 atoms, 243 k-points, bands at 4 k-points): 7 s on 4 vCPUs (AMD EPYC).", "Our DFT code, r²SCAN DFPT Γ-point phonons, permittivity and Born charges with their ground state (6 atoms, 200 k-points, further k-points of its own for the field's response): 23 s on 4 vCPUs (Intel Xeon).", "pydefect, finite-size charge corrections, 30 runs: 2 to 3 s each on 4 vCPUs (AMD EPYC), summing to 64 s.", "Its runs, timed or not, include those on the perfect crystal, and any on an element, but not those behind its hull of competing phases."]}}